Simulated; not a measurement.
{"material": "W(110) on Sn-ended Zr₂SnC(0001) (211 MAX structure)", "family": "metal films on conducting carbides and nitrides", "design": {"metal": "W(110)", "substrate": "Zr2SnC(0001):Sn"}, "interface": "W(110) on Sn-ended Zr₂SnC(0001) (211 MAX structure)", "metal_structure": "bcc", "model": "A clean film on a clean face, at 0 K. It is strained to a common cell with at least six of its atoms to a layer, and never to a smaller one or a multiple of that, even where the two lattices match, so it usually meets the face at many different sites. The work of adhesion is the work to part them, or twice the metal's surface energy if that is less. The contact angle follows from it by the Young–Dupré equation.", "method": "r²SCAN+rVV10 with PAW at 450 eV, in the DFT code. The learned potential PET-MAD searched for the face's reconstruction and the film's placing, and DFT relaxed the lowest that it found, with the ceramic's lower half held and the film's outer layers rigid. There is no dipole correction. Each material's crystal and surface energy, and an insulator's band edges, were calculated once beforehand, and aren't among this design's timed runs.", "check_against_measurements": {"summary": "The work of adhesion was compared with published wetting, mostly read at second hand (Samsonov 1980, Xiao 1996, Nicholas 1998, Frage 2002, and others). Nearly all is of liquid drops, whose works were divided by 0.78, the median ratio of the liquids' measured tensions to the calculated surface energies. Only six pairs on these crystals were scored, too few for a verdict. Changes between Ag, Cu, Co and Ni on TiN were 0.89 J/m² off, against 1.68 for predicting none. The one change of substrate was 2.7 J/m² off, against a single doubtful angle for Co on ZrN, so the least change is supported only for a change of metal. On TiN and TiC, Ag, Cu, Co and Sn came out 0.5 to 1.2 J/m² too high. Pairs that reacted in the laboratory or were disputed were left out, though some are allowed here, such as Co on TiC. The angle was not scored, and the height is unchecked. Those six are all on the rock salt structure. Two that were found later, Cu on Mo₂C and Ag on Ti₂SnC, were missed by 0.1 and 0.2 J/m². The second was calculated to wet fully, so its value is just twice silver's surface energy. The other structures are unchecked, as are films of Sb, Bi and compounds.", "properties": {"work of adhesion": {"bar": "missed, with an error in a change of 1.30 J/m² where at most 0.45 was allowed, on 4 independent changes where 8 were needed", "least_change_taken_as_resolved": "1.5 J/m²"}}}, "warnings": ["This face's ending names its highest atoms, or an ionic crystal's highest cation, which needn't make up its whole outer plane."], "work_of_adhesion_J_per_m2": 3.62, "work_to_part_J_per_m2": 3.62, "work_to_part_before_sides_relax_J_per_m2": 3.79, "work_to_part_by_PET_MAD_J_per_m2": 3.09, "given_back_as_sides_relax_J_per_m2": {"film": 0.06, "ceramic": 0.11}, "contact_angle_degrees": 94, "metal_surface_energy_J_per_m2": 3.91, "ceramic_surface_energy_mean_of_both_faces_J_per_m2": 2.14, "first_layer_above_highest_ceramic_atom_angstrom": 2.34, "first_layer_to_nearest_ceramic_atom": {"W–Sn": {"least_angstrom": 2.7, "mean_angstrom": 2.81, "film_atoms": 11, "film_atoms_near_the_least": 11, "near_means_within_angstrom": 0.35}, "W–Zr": {"least_angstrom": 4.84, "mean_angstrom": 5.04, "film_atoms": 11, "film_atoms_near_the_least": 11, "near_means_within_angstrom": 0.35}, "W–C": {"least_angstrom": 6.08, "mean_angstrom": 6.25, "film_atoms": 11, "film_atoms_near_the_least": 10, "near_means_within_angstrom": 0.35}}, "in_the_top_angstrom_of_a_cell_of_the_bare_face": "1 Sn", "area_angstrom2": 78.5, "film_principal_strains": [0.0376, -0.027], "angle_as_laid_between_film_shortest_in_plane_bond_and_face_shortest_repeat_degrees": 10.9, "k_mesh": [4, 2, 1], "crystals": ["Zr₂SnC is indexed in P63/mmc, with a = 3.366 Å, c = 14.620 Å, as DFT relaxed it. It started from the Materials Project's entry mp-4613, which PET-MAD relaxed first."], "structure_relaxed_by_PET_MAD": {"cell_angstrom": [[-3.366, -5.829, 0.0], [10.097, -5.829, 0.0], [0.0, 0.0, 32.409]], "elements": ["Sn", "Sn", "Sn", "Sn", "Sn", "Sn", "Sn", "Sn", "Zr", "Zr", "Zr", "Zr", "Zr", "Zr", "Zr", "Zr", "C", "C", "C", "C", "C", "C", "C", "C", "Zr", "Zr", "Zr", "Zr", "Zr", "Zr", "Zr", "Zr", "Sn", "Sn", "Sn", "Sn", "Sn", "Sn", "Sn", "Sn", "Zr", "Zr", "Zr", "Zr", "Zr", "Zr", "Zr", "Zr", "C", "C", "C", "C", "C", "C", "C", "C", "Zr", "Zr", "Zr", "Zr", "Zr", "Zr", "Zr", "Zr", "W", "W", "W", "W", "W", "W", "W", "W", "W", "W", "W", "W", "W", "W", "W", "W", "W", "W", "W", "W", "W", "W", "W", "W", "W", "W", "W", "W", "W", "W", "W", "W", "W", "W", "W", "W", "W", "W", "W", "W", "W", "W", "W", "W"], "positions_angstrom": [[6.9, -7.992, 17.764], [8.024, -5.108, 17.764], [-2.128, -5.112, 17.707], [1.705, -4.962, 17.833], [-0.026, -2.261, 17.851], [3.25, -1.696, 17.769], [3.809, -7.562, 17.798], [4.979, -4.334, 17.898], [8.407, -6.838, 15.301], [6.691, -9.746, 15.286], [-0.013, -3.91, 15.307], [3.357, -3.857, 15.343], [-1.72, -6.817, 15.287], [1.682, -6.776, 15.31], [5.07, -6.795, 15.287], [3.341, -9.698, 15.319], [-0.029, -0.02, 14.042], [-1.702, -2.944, 14.074], [1.665, -2.932, 14.078], [5.033, -2.897, 14.089], [-0.012, -5.841, 14.076], [3.365, -5.816, 14.098], [6.733, -5.824, 14.072], [5.027, -8.735, 14.072], [6.72, -7.774, 12.816], [8.393, -4.854, 12.815], [-1.697, -4.871, 12.813], [1.678, -4.861, 12.828], [-0.018, -1.963, 12.812], [3.353, -1.947, 12.826], [3.351, -7.76, 12.827], [5.038, -4.844, 12.835], [8.414, -6.801, 10.399], [6.731, -9.716, 10.399], [0.0, -3.886, 10.399], [3.366, -3.886, 10.399], [1.683, -0.972, 10.399], [1.683, -6.801, 10.399], [5.048, -6.801, 10.399], [6.731, -3.886, 10.399], [6.73, -7.768, 7.977], [5.047, -10.683, 7.977], [-1.684, -4.854, 7.977], [1.681, -4.854, 7.977], [-0.002, -1.939, 7.977], [-0.002, -7.768, 7.977], [3.364, -7.768, 7.977], [5.047, -4.854, 7.977], [6.73, -11.654, 6.723], [8.412, -8.74, 6.723], [1.681, -2.91, 6.723], [1.681, -8.74, 6.723], [-0.002, -5.825, 6.723], [3.364, -5.825, 6.723], [6.73, -5.825, 6.723], [5.047, -8.74, 6.723], [8.412, -6.796, 5.5], [6.729, -9.711, 5.5], [-0.002, -3.882, 5.5], [3.364, -3.882, 5.5], [-1.684, -6.796, 5.5], [1.681, -6.796, 5.5], [5.047, -6.796, 5.5], [3.364, -9.711, 5.5], [0.648, -6.226, 20.231], [0.316, -8.882, 20.221], [3.055, -8.367, 20.283], [0.034, -11.544, 20.177], [2.792, -11.001, 20.284], [5.545, -10.437, 20.288], [2.424, -13.629, 20.276], [5.182, -13.069, 20.169], [7.996, -12.561, 20.147], [4.919, -15.723, 20.24], [-2.427, -9.402, 20.228], [-0.597, -5.152, 22.425], [-0.908, -7.803, 22.434], [1.843, -7.274, 22.439], [-1.202, -10.456, 22.436], [1.536, -9.939, 22.452], [4.301, -9.397, 22.468], [1.227, -12.57, 22.464], [4.003, -12.049, 22.462], [6.761, -11.521, 22.436], [3.699, -14.68, 22.452], [6.449, -14.145, 22.425], [0.627, -6.218, 24.674], [0.321, -8.868, 24.674], [3.075, -8.338, 24.674], [0.015, -11.518, 24.674], [2.769, -10.988, 24.674], [5.522, -10.458, 24.674], [2.463, -13.637, 24.674], [5.216, -13.107, 24.674], [7.97, -12.577, 24.674], [4.911, -15.757, 24.674], [-2.432, -9.398, 24.674], [-0.597, -5.158, 26.909], [-0.903, -7.808, 26.909], [1.851, -7.278, 26.909], [-1.209, -10.458, 26.909], [1.545, -9.928, 26.909], [4.299, -9.398, 26.909], [1.239, -12.577, 26.909], [3.993, -12.048, 26.909], [6.746, -11.518, 26.909], [3.687, -14.697, 26.909], [6.44, -14.167, 26.909]]}, "structure_relaxed_by_DFT": {"cell_angstrom": [[-3.366, -5.829, 0.0], [10.097, -5.829, 0.0], [0.0, 0.0, 32.409]], "elements": ["Sn", "Sn", "Sn", "Sn", "Sn", "Sn", "Sn", "Sn", "Zr", "Zr", "Zr", "Zr", "Zr", "Zr", "Zr", "Zr", "C", "C", "C", "C", "C", "C", "C", "C", "Zr", "Zr", "Zr", "Zr", "Zr", "Zr", "Zr", "Zr", "Sn", "Sn", "Sn", "Sn", "Sn", "Sn", "Sn", "Sn", "Zr", "Zr", "Zr", "Zr", "Zr", "Zr", "Zr", "Zr", "C", "C", "C", "C", "C", "C", "C", "C", "Zr", "Zr", "Zr", "Zr", "Zr", "Zr", "Zr", "Zr", "W", "W", "W", "W", "W", "W", "W", "W", "W", "W", "W", "W", "W", "W", "W", "W", "W", "W", "W", "W", "W", "W", "W", "W", "W", "W", "W", "W", "W", "W", "W", "W", "W", "W", "W", "W", "W", "W", "W", "W", "W", "W", "W", "W"], "positions_angstrom": [[6.903, -8.022, 17.754], [8.053, -5.1, 17.737], [-1.992, -5.089, 17.663], [1.679, -4.935, 17.814], [-0.005, -2.205, 17.81], [3.318, -1.747, 17.732], [3.773, -7.547, 17.774], [4.972, -4.445, 17.853], [8.441, -6.84, 15.3], [6.709, -9.753, 15.276], [0.011, -3.914, 15.296], [3.378, -3.845, 15.33], [-1.694, -6.815, 15.284], [1.714, -6.774, 15.297], [5.106, -6.788, 15.289], [3.357, -9.7, 15.31], [-0.002, -0.021, 14.033], [-1.683, -2.944, 14.066], [1.683, -2.928, 14.064], [5.06, -2.894, 14.074], [0.016, -5.845, 14.06], [3.396, -5.814, 14.088], [6.763, -5.82, 14.063], [5.049, -8.73, 14.07], [6.742, -7.776, 12.812], [8.412, -4.859, 12.816], [-1.674, -4.871, 12.809], [1.703, -4.857, 12.817], [0.005, -1.961, 12.805], [3.376, -1.946, 12.818], [3.377, -7.76, 12.82], [5.06, -4.841, 12.824], [8.414, -6.801, 10.399], [6.731, -9.716, 10.399], [0.0, -3.886, 10.399], [3.366, -3.886, 10.399], [1.683, -0.972, 10.399], [1.683, -6.801, 10.399], [5.048, -6.801, 10.399], [6.731, -3.886, 10.399], [6.73, -7.768, 7.977], [5.047, -10.683, 7.977], [-1.684, -4.854, 7.977], [1.681, -4.854, 7.977], [-0.002, -1.939, 7.977], [-0.002, -7.768, 7.977], [3.364, -7.768, 7.977], [5.047, -4.854, 7.977], [6.73, -11.654, 6.723], [8.412, -8.74, 6.723], [1.681, -2.91, 6.723], [1.681, -8.74, 6.723], [-0.002, -5.825, 6.723], [3.364, -5.825, 6.723], [6.73, -5.825, 6.723], [5.047, -8.74, 6.723], [8.412, -6.796, 5.5], [6.729, -9.711, 5.5], [-0.002, -3.882, 5.5], [3.364, -3.882, 5.5], [-1.684, -6.796, 5.5], [1.681, -6.796, 5.5], [5.047, -6.796, 5.5], [3.364, -9.711, 5.5], [0.632, -6.227, 20.186], [0.329, -8.892, 20.166], [3.045, -8.365, 20.238], [0.013, -11.533, 20.164], [2.784, -10.99, 20.237], [5.529, -10.426, 20.25], [2.392, -13.632, 20.222], [5.174, -13.061, 20.124], [7.978, -12.563, 20.125], [4.885, -15.721, 20.189], [-2.457, -9.401, 20.182], [-0.603, -5.149, 22.378], [-0.921, -7.805, 22.371], [1.827, -7.28, 22.393], [-1.216, -10.458, 22.382], [1.53, -9.934, 22.404], [4.291, -9.395, 22.424], [1.216, -12.569, 22.408], [3.996, -12.051, 22.406], [6.755, -11.518, 22.382], [3.682, -14.674, 22.403], [6.429, -14.148, 22.375], [0.62, -6.213, 24.616], [0.314, -8.863, 24.616], [3.067, -8.333, 24.616], [0.008, -11.513, 24.616], [2.761, -10.983, 24.616], [5.515, -10.453, 24.616], [2.455, -13.632, 24.616], [5.209, -13.102, 24.616], [7.963, -12.572, 24.616], [4.903, -15.752, 24.616], [-2.44, -9.393, 24.616], [-0.604, -5.154, 26.852], [-0.91, -7.803, 26.852], [1.844, -7.273, 26.852], [-1.216, -10.453, 26.852], [1.538, -9.923, 26.852], [4.291, -9.393, 26.852], [1.232, -12.572, 26.852], [3.985, -12.043, 26.852], [6.739, -11.513, 26.852], [3.679, -14.692, 26.852], [6.433, -14.162, 26.852]]}, "run_times": ["search of a film's placings with PET-MAD (108 atoms): 65 s on 16 vCPUs (AMD EPYC).", "r²SCAN+rVV10 relaxation of a slab, 5 runs (44 to 108 atoms): 23 to 209 s each on 16 vCPUs (AMD EPYC, Intel Xeon)."]}